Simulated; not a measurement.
{"formula": "K2Na2Nd4Nb2O13", "space_group": "C2/c", "property": "band gap", "method": {"name": "HSE06, without phonons or spin–orbit coupling", "program": "our DFT code"}, "notes": ["Real 4f levels can lie within the gap, and absorb light below it.", "The remaining notes are on the crystal's structure and ground state.", "Nd is calculated as trivalent, with its 4f electrons held in the core, so their moment and levels are left out. Its PAW file is pslibrary's, regenerated with an added f projector that was set by agreement with VASP."], "values": {"band_gap_eV": 5.49, "gap_type": "direct", "valence_top_at": "Γ", "conduction_bottom_at": "Γ", "least_direct_gap_eV": 5.49}, "structure": {"cell": {"a": 24.373, "b": 5.736, "c": 11.352, "beta": 116.68}, "sites": [["K", "8f", 0.2492, 0.0502, 0.1327], ["Na", "8f", 0.1595, 0.465, 0.5245], ["Nd", "8f", 0.0641, 0.0451, 0.951], ["Nd", "8f", 0.0642, 0.4631, 0.6744], ["Nb", "8f", 0.1531, 0.0322, 0.2847], ["O", "4e", 0, 0.7417, 0.25], ["O", "8f", 0.0012, 0.2516, 0.4756], ["O", "8f", 0.105, 0.2291, 0.3435], ["O", "8f", 0.1327, 0.1922, 0.6419], ["O", "8f", 0.1341, 0.2682, 0.1427], ["O", "8f", 0.1368, 0.2243, 0.8779], ["O", "8f", 0.2366, 0.0619, 0.3772]], "relaxed_in": "r²SCAN", "starting_structure": "a measured one from the Crystallography Open Database"}, "ground_state": {"method": "r²SCAN", "program": "our DFT code", "energy_above_hull_meV_per_atom": 0, "band_gap_eV": 4.43, "magnetic_order_without_4f_moments": "none"}, "notes_on_the_results": {"on_the_method": {"known_error": "In our tests on 35 oxides of early transition metals to which it gave over 4 eV, HSE06's gap was always wider than the measured one, mostly an edge of absorption, by 1.0 eV on average."}}, "run_times": {"this_property": ["Our DFT code, HSE06 single point with band energies (46 atoms, 10 k-points, bands at 4 k-points): 5.0 min on 32 vCPUs (AMD EPYC)."]}}